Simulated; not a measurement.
{"formula": "CoBPO4(OH)2", "space_group": "P3_121", "property": "magnetic ordering temperature, exchange couplings and magnons", "method": {"name": "r²SCAN+U (U = 2.3 eV on Co) fit to collinear orders' energies, with a classical Monte Carlo", "program": "The DFT code and UppASD 6.0.2", "known_error": "On oxides and fluorides with a U it was mostly too low, and came within a quarter of the measured ordering temperature for 7 of 9 in our first test but only 1 of 11 in a second, where it gave 0.1 to 2 times the measured one, and it was far too high for a ferromagnetic iodide."}, "notes": ["These values belong to the calculated collinear order, which may well not be the real one, and another order would have others.", "The couplings are from the energies of collinear orders, with the relaxed crystal held. 13 runs were made, in cells of up to 132 atoms. The k-meshes have 9 to 18 points.", "The model leaves out anisotropy, which can hold a collinear order against a small gain.", "The Curie–Weiss temperature is much rougher than an ordering temperature, and can have the wrong sign where couplings compete.", "A coupling's neighbours are the number of such pairs that an atom of its first site has, on average.", "With the same couplings, quantum spins S would have mean-field and Curie–Weiss temperatures (S + 1)/S times as large as these classical ones.", "With a U the couplings and magnons may still be too strong. Classical spins order too low, which can hide that in the temperature.", "An element's sites are numbered as they come in the structure.", "The remaining notes are on the crystal's structure and ground state.", "In our tests on oxides, the gap in r²SCAN with a U missed measured ones by 0.5 eV on average, and was about as often too wide as too narrow.", "r²SCAN+U can choose the wrong magnetic order, or give one to a crystal that really has none."], "caution": "Some of these results are doubtful; see the notes after them.", "values": {"curie_temperature_K": null, "mean_field_temperature_K": null, "curie_weiss_temperature_K": 3.7, "model_keeps_the_order": false, "magnon_bandwidth_meV": null, "mean_spins_with_what_they_induce_μB": {"Co1": 3.0, "Co2": 3.0}, "chief_couplings": [{"pair": "Co1–Co2", "distance_Å": 3.24, "neighbours": 2, "J_meV": 0.75}, {"pair": "Co1–Co2", "distance_Å": 6.4, "neighbours": 2, "J_meV": -0.23}, {"pair": "Co2–Co2", "distance_Å": 5.24, "neighbours": 2, "J_meV": -0.09}]}, "structure": {"cell": {"a": 7.467, "c": 12.713}, "sites": [["Co", "3a", 0.1346, 0, "1/3"], ["Co", "3b", 0.2387, 0, "5/6"], ["H", "6c", 0.1073, 0.6437, 0.333], ["H", "6c", 0.27, 0.5669, 0.0776], ["B", "6c", 0.2586, 0.5675, 0.5421], ["P", "6c", 0.0691, 0.3202, 0.9046], ["O", "6c", 0.0247, 0.2158, 0.3302], ["O", "6c", 0.0765, 0.4732, 0.4716], ["O", "6c", 0.0901, 0.8823, 0.4865], ["O", "6c", 0.1682, 0.7554, 0.2826], ["O", "6c", 0.2142, 0.5514, 0.1483], ["O", "6c", 0.2468, 0.7295, 0.607]], "relaxed_in": "r²SCAN+U (U = 2.3 eV on Co)", "starting_structure": "a measured one from the Crystallography Open Database"}, "ground_state": {"method": "r²SCAN+U", "program": "dft", "energy_above_hull_meV_per_atom": 0, "magnetic_order": "ferromagnetic", "kind_of_order_is_decided_in_this_method": false}, "notes_on_the_results": {"notes": ["They are fitted to E = −Σ J e·e over pairs of unit vectors, so a positive J favours parallel spins. There are 7 couplings, out to 6.6 Å, which take in those of longer bonds. Of the couplings, 4 are too small to tell from none, and taken as none. The fit misses the energies by 0.02 meV per spin, where those energies span 1.1 meV per spin.", "All of one atom's couplings add up to: Co1 +1.04, Co2 +0.87 meV.", "Cooled in UppASD, the model ends in a spiral or canted state, 0.21 meV per spin below this order. That gain is 30.6% of the cooled state's energy. In that state the Co1–Co2 pairs at 3.24 Å that are parallel in this order have a mean cosine of +0.71, and the Co1–Co2 pairs at 6.40 Å that are parallel in this order have a mean cosine of −0.71.", "In a classical Monte Carlo (UppASD) it is disordered even at a twenty-fifth of the 5.3 K of mean field, so no ordering temperature or magnons are given. Its couplings of over a twentieth of the strongest join the spins only into chains.", "The remaining notes are on the crystal's structure and ground state.", "The magnetic order is undecided, since the lowest states are too close to rank with confidence."]}, "run_times": {"this_property": ["r²SCAN+U single point, 13 runs (spin-polarised): from 21 s (66 atoms, 18 k-points) to 79 s (132 atoms, 12 k-points) on 16 vCPUs (AMD EPYC), summing to 10 min.", "UppASD, classical Heisenberg Monte Carlo temperature scan with the model's ground state (6 spins and 15 couplings per cell, supercells of some thousands of spins): 56 s on 16 vCPUs (AMD EPYC).", "Together these used 3.0 vCPU-hours."]}}